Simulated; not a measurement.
{"formula": "CrIrO4", "space_group": "Cmmm", "property": "Bader charges", "method": {"name": "r²SCAN+U (U = 1 eV on Cr), with Bader's analysis of the density", "program": "our DFT code", "known_error": "In our tests on over 100 crystals, our DFT code's and VASP's mean charges of an element differed by 0.01 e in the median, and by about 0.3 e at most, in perchlorates, where our DFT code's match a calculation with all the electrons."}, "notes": ["Sites are numbered by element in the order of the structure's list, and are given only where an element's atoms differ by 0.05 e or more.", "A Bader charge is not an oxidation state: in a salt it's usually smaller, and in an alloy it also counts how the atoms share the space.", "Our own script averages the atoms' charges, and gives any maximum of the density on a bond between two like atoms of a non-metal or metalloid to those atoms.", "Electrons between the atoms, as in an electride, count as an atom's unless the density has a maximum there.", "The values leave out spin–orbit coupling.", "The remaining notes are on the crystal's structure and ground state.", "The magnetic orders were compared without spin–orbit coupling, which is strong on Ir, and can change which is lowest.", "r²SCAN+U can choose the wrong magnetic order, or give one to a crystal that really has none."], "caution": "The crystal's structure or ground state is in some doubt; see the notes after the results.", "structure": {"cell": {"a": 6.291, "b": 6.351, "c": 3.068}, "sites": [["Cr", "2a", 0, 0, 0], ["Ir", "2c", 0.5, 0, 0.5], ["O", "4h", 0.1936, 0, 0.5], ["O", "4i", 0, 0.3057, 0]], "relaxed_in": "r²SCAN+U (U = 1 eV on Cr)", "starting_structure": "a calculated one from the Materials Project"}, "values": {"mean_charges_e": {"Cr": 1.98, "Ir": 2.02, "O": -1.0}, "charges_of_unlike_sites_e": {"O1": -1.04, "O2": -0.96}, "mean_basin_volumes_Å3": {"Cr": 7.5, "Ir": 11.4, "O": 10.6}}, "ground_state": {"method": "r²SCAN+U", "program": "our DFT code", "energy_above_hull_meV_per_atom": 0, "magnetic_order": "ferrimagnetic", "kind_of_order_is_decided_in_this_method": false}, "notes_on_the_results": {"notes": ["The remaining notes are on the crystal's structure and ground state.", "The magnetic order is undecided, since the lowest states are too close to rank with confidence.", "The crystal comes out as a metal with its U, which suits insulators: a U favours moments, and an order of charges or orbitals that would open a gap can be missed."]}, "run_times": {"this_property": ["Our DFT code, r²SCAN+U single point with Bader charges (6 atoms, 1,440 k-points, spin-polarised): 46 s on 4 vCPUs (AMD EPYC)."]}}